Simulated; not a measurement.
{"material": "amorphous Hf₄₃Ta₃₀Lu₂₇ oxide", "nominal_atomic_percent": {"Hf": 14.26, "Lu": 8.96, "O": 66.83, "Ta": 9.95}, "how_its_cells_were_made": "The learned potential PET-MAD-S 1.6 cooled 6 melts of about 99 atoms (starting temperature 4400 to 4500 K) at 96 to 99 K/ps, with its pressure corrected to DFT's, to 45% of their starting temperature, and then to 300 K in a few ps. VASP, in r²SCAN+rVV10 without spin, then relaxed each glass's atoms and volume at 0 K. Springs kept the hot anions from pairing. So fast a quench leaves more disorder than a real glass has, and the composition may really crystallise or unmix.", "cell": "Number 1 of 6. One cell's values scatter about the glass's.", "atoms_in_the_cell": {"Hf": 14, "Lu": 8, "O": 65, "Ta": 10}, "structure": {"method": "A learned potential's quench, last relaxed in r²SCAN+rVV10 by our DFT code.", "cubic_cell_side_angstrom": 10.763, "positions_angstrom": {"Hf": [[9.5, 4.09, 6.26], [10.61, 6.27, 8.6], [5.86, 9.24, 1.19], [7.22, 1.34, 10.42], [3.89, 0.31, 5.19], [9.21, 9.11, 2.45], [0.79, 10.59, 4.33], [6.97, 9.58, 4.61], [3.33, 1.24, 1.62], [6.91, 5.3, 4.47], [10.76, 9.43, 7.68], [7.37, 7.48, 7.0], [5.98, 2.83, 7.32], [3.24, 7.2, 10.32]], "Lu": [[8.1, 1.91, 3.3], [4.38, 5.63, 7.38], [0.7, 3.92, 3.57], [10.23, 7.22, 5.27], [0.02, 1.03, 1.17], [5.74, 9.55, 8.62], [5.27, 3.9, 10.74], [8.37, 0.68, 7.11]], "O": [[0.34, 2.87, 10.41], [0.03, 8.21, 9.39], [6.35, 7.3, 5.03], [1.08, 5.29, 9.81], [4.27, 0.27, 9.39], [4.33, 2.07, 6.3], [3.7, 7.16, 5.8], [9.49, 4.46, 8.44], [4.26, 9.9, 6.92], [9.76, 9.9, 0.65], [7.99, 2.84, 6.78], [8.3, 5.76, 5.89], [2.62, 4.58, 7.05], [1.89, 7.8, 0.81], [1.95, 2.06, 8.01], [2.88, 7.33, 8.38], [5.65, 1.88, 0.7], [9.41, 7.76, 7.27], [10.3, 10.65, 6.13], [5.46, 7.66, 2.33], [6.43, 3.4, 3.66], [6.55, 5.51, 0.63], [7.29, 3.37, 9.87], [10.04, 7.28, 1.77], [9.16, 10.07, 8.68], [2.47, 9.57, 5.15], [0.02, 5.62, 6.7], [2.8, 7.45, 3.29], [1.46, 5.24, 1.78], [4.82, 8.36, 10.38], [9.27, 3.51, 4.21], [1.02, 8.1, 6.53], [6.98, 10.11, 10.46], [3.94, 3.59, 1.87], [5.04, 3.94, 8.6], [0.47, 5.96, 3.93], [5.79, 4.52, 6.13], [9.24, 4.47, 0.85], [2.09, 1.19, 5.27], [3.07, 2.54, 10.5], [9.88, 0.36, 3.17], [4.95, 9.44, 4.32], [1.89, 10.04, 8.19], [1.39, 2.74, 1.86], [4.28, 1.56, 3.54], [7.87, 8.1, 1.0], [1.83, 0.34, 0.16], [8.02, 5.95, 2.98], [7.3, 10.07, 2.62], [6.55, 1.04, 8.29], [3.52, 5.28, 10.63], [2.77, 3.71, 4.47], [9.07, 1.69, 9.21], [7.14, 9.46, 6.68], [8.64, 1.83, 1.09], [4.89, 5.5, 3.8], [7.37, 0.73, 5.02], [5.56, 7.33, 7.76], [7.45, 8.17, 8.96], [8.66, 8.53, 4.38], [0.49, 3.16, 5.78], [1.8, 0.4, 2.73], [0.36, 8.7, 3.53], [9.08, 6.6, 10.04], [4.33, 10.36, 1.59]], "Ta": [[2.29, 2.93, 6.37], [4.53, 7.47, 3.93], [9.25, 3.4, 9.96], [1.09, 7.08, 2.39], [8.93, 8.64, 10.05], [1.84, 4.0, 0.29], [2.57, 0.78, 9.28], [8.21, 6.06, 1.1], [4.46, 3.53, 3.6], [2.9, 8.53, 6.79]]}}, "density": {"method": "The volume that VASP's r²SCAN+rVV10 gave after the learned potential's quench.", "known_error": "It was 4% from the measured density (root mean square) in 45 oxide glasses and dense films.", "g_per_cm3": 8.99}, "thermal_conductivity": {"method": "Calculated by the harmonic theory of Allen and Feldman, in r²SCAN+rVV10 without spin, by our plane-wave PAW DFT code. That relaxed the cell's atoms again at its volume, to 0.003 eV/Å, and found its force constants by perturbation theory, at 500 eV and Γ. They were interpolated to 4×4×4 wavevectors, with the long-ranged forces of the Born charges. A mode's diffusivity sums its couplings to the others by the heat flux, and we gave that sum's delta function a Gaussian's standard deviation of 1.1 meV, which is four spacings of the lower half of the modes. The modes have Bose–Einstein statistics, and the structure is frozen at every temperature. Anharmonicity, the long free paths of sound waves, any electrons' heat and a film's interfaces are left out.", "known_error": "It usually reads low, and it failed its check on films. For about 55 bulk oxide glasses at room temperature, it gave a median 0.8 of the measured value, and 0.65 to 1.1 for eight in ten. About a quarter of those were measured as diffusivities, which we multiplied by our own heat capacities. For 19 oxide and nitride films the median was 0.8 too, but that range was 0.5 to 1.6, and it predicted the changes between one laboratory's films no better than assuming none. In–Zn and In–Ga–Zn oxides read 0.45 to 0.75, and no oxide of Hf or Zr could be checked. Other temperatures are nearly unchecked, and the cold values can be much lower still, as Si₃N₄'s was at 100 K.", "at_300_k_w_per_m_k": 0.767, "along_x_y_and_z_at_300_k_w_per_m_k": [0.749, 0.786, 0.765], "by_temperature_w_per_m_k": {"100 K": 0.397, "150 K": 0.533, "200 K": 0.636, "250 K": 0.712, "300 K": 0.767, "400 K": 0.836, "500 K": 0.875, "600 K": 0.899}}, "dielectric_response": {"method": "Perturbation theory in r²SCAN+rVV10 by our DFT code, on a shifted 2×2×2 mesh, with the ions' part from the harmonic modes at Γ. One soft mode can dominate that part in a cell.", "known_error": "These weren't themselves checked against measurements. In 356 oxide cells both constants were a median 2% above those of a method in VASP, whose static constant erred by about 25% against measured oxides. That one was 1.6 to 1.8 times too high for five of nine films with much La or Zr, and only 0.4 to 0.6 of the four highest measured constants, those of Nb₂O₅, SrTa₂O₆, LaLuO₃ and a bismuth borate.", "electronic_dielectric_constant": 4.34, "static_dielectric_constant": 21.1, "mean_born_charges_e": {"Hf": 5.0, "Lu": 3.93, "O": -2.5, "Ta": 6.09}}, "run_times": ["r²SCAN+rVV10 relaxation, perturbation theory with a field and Allen–Feldman sums in our DFT code (97 atoms): 778 s on 16 vCPUs (AMD EPYC)."]}